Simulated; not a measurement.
{"formula": "Ca2Mg5Si8O22(OH)2", "space_group": "C2/m", "property": "the electronic and static permittivities, Born charges and optical vibrations at Γ", "method": {"name": "the dielectric response, starting from the crystal as relaxed in r²SCAN", "program": "our DFT code", "run_in": "r²SCAN", "as_run": ["Our DFT code calculated the response to a field and the vibrations at Γ by perturbation theory in r²SCAN, for the relaxed crystal."], "by_quantity": ["birefringence: r²SCAN, of the electrons alone, at long wavelengths; in size", "refractive index: r²SCAN, of the electrons alone, at long wavelengths"], "in_general": "Perturbation theory gives the electronic permittivity and, except in most magnets, the Born charges. Where it can't take the ground state's functional, another stands in. Harmonic vibrations give the ions' part. Against measurements, r²SCAN's electronic permittivity was typically 5% off (HSE06's 2%), at worst 31% high or 66% low, and the top frequency 3%. Across 120 crystals, r²SCAN's static permittivity was typically 4% off below 20, and 21% above. Our DFT code gives the electrons' response and force constants. A repeat uses VASP. Our own scripts take slopes where runs give only forces or Berry phases, impose symmetry and sum rules, find the modes, and apply Gonze and Lee's formulas."}, "notes": ["Our DFT code calculated the response to a field and the vibrations at Γ by perturbation theory in r²SCAN, for the relaxed crystal."], "structure": {"cell": {"a": 9.849, "b": 18.033, "c": 5.28, "beta": 104.69}, "sites": [["Ca", "4g", 0, 0.2779, 0], ["Mg", "2c", 0, 0, 0.5], ["Mg", "4g", 0, 0.0878, 0], ["Mg", "4h", 0, 0.1764, 0.5], ["H", "4i", 0.2108, 0, 0.2658], ["Si", "8j", 0.212, 0.3285, 0.6962], ["Si", "8j", 0.2203, 0.4158, 0.2039], ["O", "4i", 0.1101, 0, 0.2154], ["O", "4i", 0.3368, 0, 0.7901], ["O", "8j", 0.1114, 0.0861, 0.7175], ["O", "8j", 0.1184, 0.1715, 0.2239], ["O", "8j", 0.1345, 0.2517, 0.7083], ["O", "8j", 0.154, 0.3653, 0.4004], ["O", "8j", 0.1566, 0.3815, 0.9109]], "relaxed_in": "r²SCAN", "starting_structure": "a measured one from the Crystallography Open Database"}, "values": {"electronic_permittivity": 2.63, "static_permittivity": 6.5, "refractive_index": 1.621, "birefringence": 0.031, "lowest_optical_vibration_at_Γ_in_cm⁻¹": 84, "highest_vibration_at_Γ_without_the_longitudinal_shift_in_cm⁻¹": 3838, "highest_vibration_at_Γ_with_the_longitudinal_shift_in_cm⁻¹": 3839}, "notes_on_the_results": {"notes": ["Electronic permittivity ε∞, with the ions held: 2.63 along b, and from 2.58 to 2.68 in the plane of a and c, with a mean of 2.63. Well below the gap and above the vibrations, the mean gives a refractive index of 1.621, and the birefringence is 0.031.", "Born charges in e, as means over directions, with their range over an element's sites: Ca +2.40, Mg +2.03 to +2.09, H +0.37, Si +3.12 to +3.25, O −1.78 to −1.37.", "Static permittivity, with the ions free and the cell held: 6.30 along b, and from 6.04 to 7.29 in the plane of a and c, with a mean of 6.54. Of the 3.92 that the ions add to the mean, 0.66 comes from the vibration at 452 cm⁻¹ (kinetic energy 66% O, 22% Si and 11% Mg), 0.49 from that at 137 cm⁻¹ (69% Ca and 23% O) and 0.45 from that at 457 cm⁻¹ (64% O, 24% Si and 11% Mg). The polar vibrations' mean frequency, weighted by what each adds and taken over inverse squares, is 267 cm⁻¹.", "Optical vibrations at Γ, without the longitudinal shift, run from 84 to 3838 cm⁻¹, and number 120. The lowest one's kinetic energy is 45% O, 27% Si and 25% Ca, and the highest one's 94% H. With the field that a long polar wave brings, the highest frequency in any direction is 3839 cm⁻¹."]}, "run_times": {"this_calculation": ["Our DFT code, r²SCAN DFPT Γ-point phonons, permittivity and Born charges with their ground state (41 atoms, 24 k-points, further k-points of its own for the field's response): 83 s on 16 vCPUs (AMD EPYC)."]}}